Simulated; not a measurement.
{"formula": "Hf4VZn3", "space_group": "P4/mmm", "property": "orbital make-up of the electronic states", "method": {"name": "r²SCAN, with Löwdin's projections of the states", "program": "our DFT code", "known_error": "In our tests on 61 crystals, our DFT code and VASP agreed within 0.05 eV on a centre and 1 point on a share nine times in ten, but another choice of orbitals often changes a share by 10 to 60% of itself, and typically moves a centre by 0.1 eV, or by 0.3 for an early metal's d and 0.7 for a metal's p."}, "notes": ["Our DFT code projects the states on free atoms' orbitals, made orthogonal by Löwdin's method, and our own script averages over energy, so counts and shares are approximate.", "A shell's centre is the mean energy of the middle 80% of its filled states, over all its element's atoms, and its marks are the means around their 10% and 90% points. Its count includes its share of the bonds, so a formally empty shell has one too.", "In our tests against measurement (in arXiv:1505.05245 and arXiv:2007.11150), r²SCAN put the d states of Zn and Cd 1.6 to 3.2 eV too high.", "Energies are from the Fermi level, and states are counted down to −17 eV. A shell may have gaps between its marks, so its centre is a mean and needn't be a level. Weight in a distant band can pull a mark far out, and the centre too.", "Densities of states are of both spins, and are converged to about 5%, except beside narrow peaks and in dips. Those at the Fermi level are averaged over about 0.1 eV, so beside a steep edge they take in its tail.", "The rest of the states lies in shells that aren't named, such as most elements' outer s, or in no orbital, as between the atoms. Most metals' empty p shells aren't projected on, so their neighbours' counts and shares take in part of that weight.", "These states are calculated without spin–orbit coupling, which would split Hf 5d.", "The remaining notes are on the crystal's structure and ground state.", "r²SCAN can give a metal moments that are too large, or that the real one lacks, and can choose the wrong order."], "values": {"filled_shells": {"Hf 5d": {"electrons_per_atom": 3.4, "centre_eV": -1.95, "lower_mark_eV": -5.1, "upper_mark_eV": -0.4}, "V 3d": {"electrons_per_atom": 3.8, "centre_eV": -1.84, "lower_mark_eV": -2.9, "upper_mark_eV": -0.8}, "Zn 3d": {"electrons_per_atom": 9.9, "centre_eV": -7.38, "lower_mark_eV": -7.6, "upper_mark_eV": -7.2}}, "states_at_the_fermi_level_per_eV_per_atom": 0.3, "mean_states_per_eV_per_atom_in_ranges_from_the_fermi_level": {"−1.5 to 0 eV": 0.75, "−0.3 to 0 eV": 0.46, "0 to 0.3 eV": 0.4, "0 to 1.5 eV": 0.68}, "shares_at_the_fermi_level_percent": {"Hf 5d": 67, "V 3d": 18, "Zn 3d": 1, "the rest": 14}, "states_at_the_fermi_level_per_eV_per_atom_of_its_element": {"Hf 5d": 0.41, "V 3d": 0.45, "Zn 3d": 0.007}}, "structure": {"cell": {"a": 3.3, "c": 13.185}, "sites": [["Hf", "2g", 0, 0, 0.1272], ["Hf", "2g", 0, 0, 0.3764], ["V", "1c", 0.5, 0.5, 0], ["Zn", "1d", 0.5, 0.5, 0.5], ["Zn", "2h", 0.5, 0.5, 0.2522]], "relaxed_in": "r²SCAN", "starting_structure": "a calculated one from the Alexandria database"}, "ground_state": {"method": "r²SCAN", "program": "our DFT code", "energy_above_hull_meV_per_atom": 0, "magnetic_order": "antiferromagnetic"}, "notes_on_the_results": {"notes": ["Within 1.5 eV of the Fermi level the density of states, per eV and atom and averaged over about 0.1 eV, is highest (1.11) at the upper end of that range. Within 1.5 eV of the Fermi level it is lowest (0.30) at the Fermi level."]}, "run_times": {"this_property": ["Our DFT code, r²SCAN single point with density of states (16 atoms, 192 k-points, 980-point k-mesh for the density of states, spin-polarised): 1.9 min on 16 vCPUs (Intel Xeon)."]}}